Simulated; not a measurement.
{"formula": "Mg3Al2Si3O12", "space_group": "Ia-3d", "property": "the elastic constants, and the bulk, shear and Young's moduli, in a hybrid", "method": {"name": "small strains in a hybrid, starting from the crystal as relaxed in r²SCAN0", "program": "dft", "run_in": "r²SCAN0", "as_run": ["The DFT code strained the relaxed crystal in r²SCAN0. Its stresses are corrected for a coarse k-mesh by runs of r²SCAN."], "in_general": "The crystal is strained slightly along each independent direction, in the hybrid that relaxed it and its own magnetic order. Each cell's atoms are relaxed on a coarse k-mesh, and r²SCAN's change of stress on a fine one corrects for that, except in a magnetic or correlated insulator, or where a strain nearly closes r²SCAN's gap. The moduli are Hill's means at 0 K. The DFT code relaxes the crystal and each strained cell's atoms, and gives the stresses. Our own scripts combine them and fit the constants."}, "notes": ["The DFT code strained the relaxed crystal in r²SCAN0. Its stresses are corrected for a coarse k-mesh by runs of r²SCAN."], "values": {"bulk_modulus_in_GPa": 184, "shear_modulus_in_GPa": 98, "Young's_modulus_in_GPa": 251}, "structure": {"cell": {"a": 11.379}, "sites": [["Mg", "24c", 0.125, 0, 0.25], ["Al", "16a", 0, 0, 0], ["Si", "24d", 0.375, 0, 0.25], ["O", "96h", 0.033, 0.5506, 0.3467]], "relaxed_in": "r²SCAN0", "starting_structure": "a measured one from the Crystallography Open Database"}, "notes_on_the_results": {"notes": ["Elastic constants in GPa (atoms relaxed under strains of about 1%): C₁₁ = 317, C₁₂ = 118, C₄₄ = 97.6.", "A polycrystal, by Hill's mean: bulk modulus 184 GPa, shear modulus 98.5 GPa, Young's modulus 251 GPa, Poisson's ratio 0.27.", "Held at the hybrid's lattice and not its own, and with its atoms relaxed, r²SCAN gives a bulk modulus of 190 GPa and a shear modulus of 99.4 GPa."]}, "run_times": {"this_calculation": ["r²SCAN relaxation in a fixed cell for the elastic constants, 3 runs (80 atoms, 3×3×3 k-mesh): from 30 s (4 steps) to 54 s (6 steps) on 16 vCPUs, summing to 2.1 min.", "r²SCAN0 relaxation in a fixed cell for the elastic constants, 2 runs (80 atoms, 2 k-points): 20 s (4 steps) and 30 s (3 steps) on 16 vCPUs (AMD EPYC).", "r²SCAN single point for the elastic constants, 2 runs (80 atoms, 2 k-points): 9 to 10 s each on 4 vCPUs (AMD EPYC).", "r²SCAN single point for the elastic constants, 2 runs (80 atoms, 3×3×3 k-mesh): 10 to 25 s each on 16 vCPUs.", "Together these used 58 vCPU-minutes."]}}